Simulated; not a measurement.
{"formula": "Fe2RuIr6", "space_group": "P-1", "property": "electric field gradients and quadrupole couplings", "method": {"name": "r²SCAN", "program": "dft", "known_error": "These runs use the DFT code's usual PAW data, as the ground state did."}, "notes": ["The gradients are for atoms at rest. Vzz is the tensor's principal value of largest size. A coupling is the size of eQVzz/h, for the isotope's tabulated quadrupole moment Q (Stone, IAEA, INDC(NDS)-0833, 2021). A site's number counts its element's sites in the structure's order.", "Spin–orbit coupling is left out, which can move the gradients at and beside Ir. In our tests it moved some heavy elements' by next to nothing, and Bi's in Bi₂Se₃ by over half.", "The gradients are those of the magnetic state, whose order, uneven filling of the orbitals or slight distortion can give a site a gradient or an asymmetry that the structure's symmetry forbids. Where it makes a site's atoms differ, the largest is given. An NQR line leaves out the hyperfine field of that order, which would split it.", "The remaining notes are on the crystal's structure and ground state.", "r²SCAN puts the magnetic metals Cr, Fe and Co too low in energy beside many of their compounds, so one that has been made can seem unstable, most of all where that element is among its competing phases.", "r²SCAN can give a metal moments that are too large, or that the real one lacks, and can choose the wrong order."], "caution": "Some of these results are doubtful; see the notes after them.", "structure": {"cell": {"a": 4.68, "b": 4.663, "c": 6.726, "alpha": 76.4, "beta": 83.27, "gamma": 59.99}, "sites": [["Fe", "2i", 0.3317, 0.5587, 0.3329], ["Ru", "1a", 0, 0, 0], ["Ir", "2i", 0.0019, 0.7768, 0.6644], ["Ir", "2i", 0.3343, 0.3357, 0.9942], ["Ir", "2i", 0.3372, 0.1118, 0.6656]], "relaxed_in": "r²SCAN", "starting_structure": "a calculated one from the Alexandria database"}, "values": {"sites": {"Fe": {"Vzz_1e21_V_per_m2": 0.3, "asymmetry": 0.53}, "Ru": {"Vzz_1e21_V_per_m2": 3.8, "asymmetry": 0.9, "isotope": "101Ru", "quadrupole_coupling_size_MHz": 42.3, "highest_NQR_line_MHz": 11.4}, "Ir1": {"Vzz_1e21_V_per_m2": 3.27, "asymmetry": 0.99, "isotope": "191Ir", "quadrupole_coupling_size_MHz": 64.4, "highest_NQR_line_MHz": 37.1}, "Ir2": {"Vzz_1e21_V_per_m2": 4.56, "asymmetry": 0.92, "Vzz_axis": "at 40° to its shortest bond (to Fe)", "isotope": "191Ir", "quadrupole_coupling_size_MHz": 89.9, "highest_NQR_line_MHz": 50.9}, "Ir3": {"Vzz_1e21_V_per_m2": -2.77, "asymmetry": 0.9, "Vzz_axis": "at 53° to its shortest bond (to Ir)", "isotope": "191Ir", "quadrupole_coupling_size_MHz": 54.6, "highest_NQR_line_MHz": 30.8}}}, "ground_state": {"method": "r²SCAN", "program": "dft", "energy_above_hull_meV_per_atom": 74, "magnetic_order": "antiferromagnetic"}, "repeats": [{"of": "a calculation of field gradients", "report": ["It gave no result. It was stopped before it finished."]}], "notes_on_the_results": {"notes": ["By Löwdin's projections in the DFT code, Ir1's d orbitals hold 7.91 electrons, and dxy + dx²−y² − (dxz + dyz)/2 − dz² is −0.02, with z along the axis of Vzz; Ir2's d orbitals hold 7.89 electrons, and dxy + dx²−y² − (dxz + dyz)/2 − dz² is −0.01, with z along the axis of Vzz; Ir3's d orbitals hold 7.92 electrons, and dxy + dx²−y² − (dxz + dyz)/2 − dz² is −0.01, with z along the axis of Vzz. These counts move charge from anions to cations, so they compare only between sites with like neighbours, and to about 0.03 electron. A positive imbalance makes Vzz more positive, but uneven p orbitals, which aren't counted, often outweigh it.", "The gradient at Ir1, Ir2 and Ir3 is less sure than the known error says.", "At Fe and Ru, a coarser mesh of k-points may change the gradient by up to a quarter, or by 0.04 × 10²¹ V/m² where it is small.", "Where the asymmetry is near 1, Vzz's sign and axis say little."]}, "run_times": {"this_property": ["r²SCAN single point with electric field gradients (18 atoms, 784 k-points, spin-polarised): 2.7 min on 60 vCPUs (Intel Xeon).", "r²SCAN single point with electric field gradients on a coarser k-mesh as a check (18 atoms, 396 k-points, spin-polarised): 6.3 min on 16 vCPUs (Intel Xeon).", "r²SCAN single point (18 atoms, 396 k-points, spin-polarised): 2.1 min on 16 vCPUs (AMD EPYC).", "Together these used 5.0 vCPU-hours."]}}